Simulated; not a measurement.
{"formula": "Er(SO4)(OH)", "space_group": "P2_1/c", "property": "electric field gradients and quadrupole couplings", "method": {"name": "r²SCAN", "program": "our DFT code", "known_error": "In our tests on 74 crystals, 83 quadrupole couplings of various elements lay typically 10% from the measured ones, and within 25% four times in five, though small ones can be far off."}, "notes": ["The gradients are for atoms at rest. Vzz is the tensor's principal value of largest size. A coupling is the size of eQVzz/h, for the isotope's tabulated quadrupole moment Q (Stone, IAEA, INDC(NDS)-0833, 2021). A site's number counts its element's sites in the structure's order.", "Our tests had no ²H. Where water or a CH₃, NH₃ or NH₄ group turns, a measured coupling is an average, and can be far smaller.", "Any hyperfine field from the 4f moments of Er is left out.", "The remaining notes are on the crystal's structure and ground state.", "Er is calculated as trivalent, with its 4f electrons held in the core, so their moment and levels are left out. Its PAW file is pslibrary's, regenerated with an added f projector that was set by agreement with VASP.", "The gap in r²SCAN is usually too narrow, but the 4f levels that are left out, above all Pr's and Tb's, can really lie inside a wide gap, and make the real one narrower still."], "caution": "Some of these results are doubtful; see the notes after them.", "values": {"sites": {"Er1": {"Vzz_1e21_V_per_m2": null}, "Er2": {"Vzz_1e21_V_per_m2": null}, "H1": {"Vzz_1e21_V_per_m2": 4.24, "asymmetry": 0.0, "isotope": "2H", "quadrupole_coupling_size_MHz": 0.293, "highest_NQR_line_MHz": 0.22}, "H2": {"Vzz_1e21_V_per_m2": 4.08, "asymmetry": 0.02, "isotope": "2H", "quadrupole_coupling_size_MHz": 0.282, "highest_NQR_line_MHz": 0.213}, "S1": {"Vzz_1e21_V_per_m2": 0.78, "asymmetry": 0.8, "isotope": "33S", "quadrupole_coupling_size_MHz": 1.3, "highest_NQR_line_MHz": 0.718}, "S2": {"Vzz_1e21_V_per_m2": -0.76, "asymmetry": 0.46, "isotope": "33S", "quadrupole_coupling_size_MHz": 1.28, "highest_NQR_line_MHz": 0.664}, "O1": {"Vzz_1e21_V_per_m2": 11.4, "asymmetry": 0.06, "Vzz_axis": "towards a neighbouring H", "isotope": "17O", "quadrupole_coupling_size_MHz": 7.07, "highest_NQR_line_MHz": 2.12}, "O2": {"Vzz_1e21_V_per_m2": 14.2, "asymmetry": 0.05, "Vzz_axis": "towards a neighbouring S", "isotope": "17O", "quadrupole_coupling_size_MHz": 8.81, "highest_NQR_line_MHz": 2.64}, "O3": {"Vzz_1e21_V_per_m2": 14.1, "asymmetry": 0.26, "Vzz_axis": "towards a neighbouring S", "isotope": "17O", "quadrupole_coupling_size_MHz": 8.7, "highest_NQR_line_MHz": 2.58}, "O4": {"Vzz_1e21_V_per_m2": 14.1, "asymmetry": 0.13, "Vzz_axis": "along c (towards a neighbouring S)", "isotope": "17O", "quadrupole_coupling_size_MHz": 8.73, "highest_NQR_line_MHz": 2.61}, "O5": {"Vzz_1e21_V_per_m2": 14.2, "asymmetry": 0.26, "Vzz_axis": "towards a neighbouring S", "isotope": "17O", "quadrupole_coupling_size_MHz": 8.79, "highest_NQR_line_MHz": 2.6}, "O6": {"Vzz_1e21_V_per_m2": 14.0, "asymmetry": 0.09, "Vzz_axis": "towards a neighbouring S", "isotope": "17O", "quadrupole_coupling_size_MHz": 8.66, "highest_NQR_line_MHz": 2.59}, "O7": {"Vzz_1e21_V_per_m2": 13.9, "asymmetry": 0.04, "Vzz_axis": "towards a neighbouring S", "isotope": "17O", "quadrupole_coupling_size_MHz": 8.63, "highest_NQR_line_MHz": 2.59}, "O8": {"Vzz_1e21_V_per_m2": 14.0, "asymmetry": 0.09, "Vzz_axis": "towards a neighbouring S", "isotope": "17O", "quadrupole_coupling_size_MHz": 8.66, "highest_NQR_line_MHz": 2.59}, "O9": {"Vzz_1e21_V_per_m2": 11.0, "asymmetry": 0.2, "Vzz_axis": "towards a neighbouring H", "isotope": "17O", "quadrupole_coupling_size_MHz": 6.84, "highest_NQR_line_MHz": 2.03}, "O10": {"Vzz_1e21_V_per_m2": 13.9, "asymmetry": 0.15, "Vzz_axis": "towards a neighbouring S", "isotope": "17O", "quadrupole_coupling_size_MHz": 8.61, "highest_NQR_line_MHz": 2.57}}}, "structure": {"cell": {"a": 7.894, "b": 10.875, "c": 10.858, "beta": 132.34}, "sites": [["Er", "4e", 0.2131, 0.0623, 0.3724], ["Er", "4e", 0.2779, 0.5738, 0.5901], ["H", "4e", 0.0428, 0.119, 0.879], ["H", "4e", 0.4484, 0.5868, 0.142], ["S", "4e", 0.1344, 0.1694, 0.6354], ["S", "4e", 0.411, 0.6919, 0.367], ["O", "4e", 0.0306, 0.544, 0.6303], ["O", "4e", 0.0494, 0.5935, 0.9014], ["O", "4e", 0.0991, 0.2006, 0.1592], ["O", "4e", 0.1237, 0.1703, 0.4949], ["O", "4e", 0.2323, 0.6274, 0.3528], ["O", "4e", 0.3171, 0.741, 0.2046], ["O", "4e", 0.3569, 0.1226, 0.7846], ["O", "4e", 0.4045, 0.1051, 0.0733], ["O", "4e", 0.4855, 0.0114, 0.3576], ["O", "4e", 0.4985, 0.7055, 0.9843]], "relaxed_in": "r²SCAN", "starting_structure": "a measured one from the Crystallography Open Database"}, "ground_state": {"method": "r²SCAN", "program": "our DFT code", "energy_above_hull_meV_per_atom": 0, "magnetic_order_without_4f_moments": "none"}, "notes_on_the_results": {"notes": ["In 10²¹ V/m², Vzz comes out as +19.5 (asymmetry 0.83) at Er1 and +16.6 (asymmetry 0.06) at Er2. That isn't given as a value, since the 4f electrons are frozen as a round shell, which leaves out their own gradient.", "By Löwdin's projections, O2's p orbital along the axis of Vzz holds 1.45 electrons, and the two across it 1.79 each on average; O4's p orbital along the axis of Vzz holds 1.45 electrons, and the two across it 1.78 each on average; O5's p orbital along the axis of Vzz holds 1.44 electrons, and the two across it 1.78 each on average. These counts move charge from anions to cations, so they compare only between sites with like neighbours, and to about 0.03 electron. In our tests such counts followed large changes of a gradient, but not always those of about 10%.", "Where the asymmetry is near 1, Vzz's sign and axis say little."]}, "run_times": {"this_property": ["Our DFT code, r²SCAN single point with electric field gradients (64 atoms, 60 k-points): 28 s on 16 vCPUs (AMD EPYC).", "Our DFT code, r²SCAN single point (64 atoms, 60 k-points): 63 s on 16 vCPUs (AMD EPYC).", "Together these used 24 vCPU-minutes."]}}